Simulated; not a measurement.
{"formula": "Cs10Po4Se", "space_group": "I4/m", "property": "relaxed structure and formation energy", "method": {"name": "r²SCAN+rVV10", "program": "our DFT code", "known_error": "On compounds with a large volume per atom in our tests, it missed measured formation enthalpies by 0.06 eV per atom and volumes by 1.7% on average."}, "notes": ["A learned potential took the relaxation's first steps, and DFT finished it. No distortion of lower symmetry was looked for, except any that an order of spins or orbitals brings, so the crystal may be unstable against one.", "The values with spin–orbit coupling rest on a further run, with no atom moved. All the others leave it out. In our tests on six compounds, our DFT code and VASP differed by 0.01 eV per atom on average in the coupling's effect on the formation energy.", "The hull is built from a list of measured and predicted phases of these elements, in the same method. Most of those were relaxed by a learned potential and then loosely by DFT, which in a few left the potential's cell as it was.", "Without spin–orbit coupling, which lowers free atoms of Tl, Pb, Bi and Po, the cohesive energy is too high.", "The density takes Po's mass number as 209.", "A label such as Cs1 counts that element's sites, in the structure's order.", "Our list of phases has no other structure of this formula, so none was compared.", "Nearly all the compounds of Po from which the hull is built are copies of like elements' compounds, so a missing competing phase is likelier than usual.", "Polonium has no stable isotope, so this crystal is radioactive.", "Without spin–orbit coupling, the gap in r²SCAN+rVV10 of a compound of Pb, Bi or Po can be far wider than the real one, as it is in PbTe and Bi₂Te₃.", "With spin–orbit coupling a gap in r²SCAN+rVV10 is usually too narrow, so it needn't be nearer the real one than the gap without."], "structure": {"cell": {"a": 14.053, "c": 8.908}, "sites": [["Cs", "4d", 0, 0.5, 0.25], ["Cs", "16i", 0.0957, 0.1918, 0.2379], ["Po", "8h", 0.2033, 0.399, 0], ["Se", "2a", 0, 0, 0]], "relaxed_in": "r²SCAN+rVV10", "before_relaxation": {"source": "a guess, made by putting other elements into another crystal's structure, with its cell estimated from like compounds, by learned potentials and a fit to DFT's volumes", "space_group": "I4/m", "cell": {"a": 14.148, "c": 8.946}, "sites": [["Cs", "4d", 0, 0.5, 0.25], ["Cs", "16i", 0.0967, 0.1945, 0.2433], ["Po", "8h", 0.2024, 0.3983, 0], ["Se", "2a", 0, 0, 0]]}}, "values": {"formation_energy_eV_per_atom": -1.143, "energy_above_hull_meV_per_atom": 29, "cohesive_energy_eV_per_atom": 2.49, "band_gap_eV": 1.78, "gap_is_direct": false, "least_direct_gap_eV": 1.82, "density_g_per_cm3": 4.24, "volume_Å3_per_atom": 58.64, "magnetic_order": "none", "formation_energy_with_spin_orbit_eV_per_atom": -1.096, "band_gap_with_spin_orbit_eV": 1.3, "least_direct_gap_with_spin_orbit_eV": 1.4, "dimensions_of_bonding": 3, "is_polar": false, "nearest_neighbours_Å": {"Cs–Se": 3.68, "Cs–Po": 3.88}, "neighbours": {"Cs1": "4 Po at 3.89 Å and 6 Cs (2 at 4.45 and 4 at 4.54 Å)", "Cs2": "1 Se at 3.68 Å, 3 Po (1 at 3.88 and 2 at 3.91 Å) and 6 Cs at 4.24 to 4.67 Å", "Po": "8 Cs (2 at 3.88, 2 at 3.89 and 4 at 3.91 Å) [cube]", "Se": "8 Cs at 3.68 Å [SeCs₈ cube]"}, "lowest_mixture_of_other_formulas": [{"formula": "Cs2Po", "space_group": "P6_3/mmc", "share_of_atoms": 0.8, "formation_energy_eV_per_atom": -1.135, "structure_is_by_analogy": true}, {"formula": "Cs2Se", "space_group": "Pnma", "share_of_atoms": 0.2, "formation_energy_eV_per_atom": -1.319, "structure_is_from": "the Materials Project"}], "energy_above_that_mixture_meV_per_atom": 29}, "notes_on_the_results": {"notes": ["The formation energy is relative to bcc Cs, simple cubic Po and trigonal Se.", "The relaxed crystal is itself among the listed phases, one built by analogy with a form of Cs₁₀Te₄Se.", "No moments survive from a start with parallel spins.", "The band gap is indirect, from the zone-boundary point k = (1, 0, 0) to Γ. The least direct gap lies at Γ. Here k is in the reciprocal axes of the conventional cell."]}, "run_times": {"relaxation_and_ground_state": ["The learned potential PET-MAD, first guess at the structure, which DFT may not use (15 atoms): 12 s on 4 vCPUs (AMD EPYC).", "Our DFT code, r²SCAN+rVV10 single point (15 atoms, 3×3×3 k-mesh, spin-polarised): 53 s on 16 vCPUs (Intel Xeon).", "Our DFT code, r²SCAN+rVV10 single point (15 atoms, 3×3×3 k-mesh): 57 s on 4 vCPUs (Intel Xeon).", "Our DFT code, r²SCAN+rVV10 relaxation, 2 runs (15 atoms): 39 s (45 k-points, 2 steps) and 3.3 min (3×3×3 k-mesh, 10 steps) on 16 vCPUs (Intel Xeon).", "Our DFT code, r²SCAN+rVV10 single point with band energies, 2 runs (15 atoms, 3×3×3 k-mesh): 30 s (bands at 21 k-points) and 38 s (bands at 39 k-points) on 16 vCPUs (Intel Xeon).", "Our DFT code, r²SCAN+rVV10+SOC single point with band energies, 2 runs (15 atoms, 3×3×3 k-mesh): 3.4 min (bands at 8 k-points) and 38 min (with a search for the band edges over many further k-points) on 16 vCPUs (Intel Xeon).", "Together these used 13 vCPU-hours."]}}